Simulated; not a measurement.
{"formula": "C5H5N5O5", "space_group": "C2/c", "property": "spin–orbit splittings at the band edges", "method": {"name": "r²SCAN with spin–orbit coupling", "program": "dft", "known_error": "In our tests on 11 semiconductors with no atom heavier than tellurium, r²SCAN's split-off energies were typically 5% under the measured ones (in Carrier and Wei, arXiv:cond-mat/0403409), while its gaps are usually too narrow, and its spin splittings have had only one test against measurement (Sakano et al., arXiv:1205.3005)."}, "notes": ["The bands, and so the gap, were made self-consistent with spin–orbit coupling, with no atom moved.", "The crystal has an inversion, which with time reversal keeps every level twofold, so no band's spins are split.", "Coordinates of k are in the reciprocal axes of the conventional cell."], "caution": "The crystal's structure or ground state is in some doubt; see the notes after the results.", "structure": {"cell": {"a": 14.058, "b": 7.253, "c": 7.407, "beta": 109.36}, "sites": [["C", "4e", 0, 0.1677, 0.25], ["C", "8f", 0.0726, 0.2633, 0.391], ["C", "8f", 0.0757, 0.4593, 0.3887], ["H", "4e", 0, 0.0186, 0.25], ["H", "8f", 0.1307, 0.2921, 0.9787], ["H", "8f", 0.2005, 0.4787, 0.1145], ["O", "4e", 0, 0.7289, 0.25], ["O", "8f", 0.136, 0.0068, 0.0429], ["O", "8f", 0.2105, 0.2476, 0.6635], ["N", "4e", 0, 0.5484, 0.25], ["N", "8f", 0.1418, 0.4291, 0.0059], ["N", "8f", 0.1435, 0.1619, 0.5399]], "relaxed_in": "r²SCAN+rVV10", "starting_structure": "a measured one from the Crystallography Open Database"}, "values": {"r²SCAN_gap_without_the_coupling_eV": 1.4, "r²SCAN_gap_with_the_coupling_eV": 1.4, "valence_top_at": "near k = (0.13, 0.54, 0.17)", "conduction_bottom_at": "zone-boundary point k = (1, 0, 0)", "valence_spin_splitting_meV": 0, "valence_spin_splitting_coefficient_α_eV_Å": 0, "conduction_spin_splitting_meV": 0, "conduction_spin_splitting_coefficient_α_eV_Å": 0}, "ground_state": {"method": "r²SCAN+rVV10", "program": "dft", "energy_above_hull_meV_per_atom": 517, "magnetic_order": "none"}, "notes_on_the_results": {"notes": ["Without the coupling, neither edge is a threefold level that lies clear of the other bands, so no split-off energy is given.", "The remaining notes are on the crystal's structure and ground state.", "Its volume ends 6% smaller than in the measured structure from which it began. The calculation leaves out thermal and zero-point expansion.", "The crystal lies 517 meV per atom above another structure of this formula, a measured one (COD 4002212) in space group C2/c too, made of separate C₃H₃O₃N₃ molecules.", "In our tests on crystals of molecules, so narrow a gap in r²SCAN+rVV10 was typically 25 to 40% narrower than HSE06's, which may itself be too narrow."]}, "run_times": {"this_property": ["r²SCAN single point (40 atoms, 30 k-points): 19 s on 4 vCPUs (Intel Xeon).", "r²SCAN single point (40 atoms, 120 k-points): 12 s on 16 vCPUs (Intel Xeon).", "r²SCAN single point with band energies, 2 runs (40 atoms, 30 k-points): 10 s (bands at 30 k-points) and 25 s (bands at 79 k-points) on 16 vCPUs (Intel Xeon).", "r²SCAN+SOC single point with band energies (40 atoms, 30 k-points, with a search for the band edges over many further k-points): 58 s on 16 vCPUs (Intel Xeon).", "Together these used 29 vCPU-minutes."]}}